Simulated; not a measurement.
{"formula": "BaSr2CaTe4", "space_group": "P2/m", "property": "spin–orbit splittings at the band edges", "method": {"name": "r²SCAN with spin–orbit coupling", "program": "dft", "known_error": "In our tests on 11 semiconductors with no atom heavier than tellurium, r²SCAN's split-off energies were typically 5% under the measured ones (in Carrier and Wei, arXiv:cond-mat/0403409), while its gaps are usually too narrow, and its spin splittings have had only one test against measurement (Sakano et al., arXiv:1205.3005)."}, "notes": ["The bands, and so the gap, were made self-consistent with spin–orbit coupling, with no atom moved.", "The crystal has an inversion, which with time reversal keeps every level twofold, so no band's spins are split.", "The remaining notes are on the crystal's structure and ground state.", "The gap in r²SCAN+rVV10 is typically 20 to 30% too narrow, by our tests.", "With spin–orbit coupling a gap in r²SCAN+rVV10 is usually too narrow, so it needn't be nearer the real one than the gap without."], "structure": {"cell": {"a": 8.187, "b": 4.727, "c": 8.194, "beta": 109.44}, "sites": [["Ba", "1a", 0, 0, 0], ["Sr", "1e", 0.5, 0.5, 0], ["Sr", "1g", 0.5, 0, 0.5], ["Ca", "1f", 0, 0.5, 0.5], ["Te", "2m", 0.2461, 0, 0.7374], ["Te", "2n", 0.2547, 0.5, 0.2632]], "relaxed_in": "r²SCAN+rVV10", "starting_structure": "a calculated one from the Alexandria database"}, "values": {"r²SCAN_gap_without_the_coupling_eV": 1.99, "r²SCAN_gap_with_the_coupling_eV": 1.73, "valence_top_at": "Γ", "conduction_bottom_at": "Γ", "valence_spin_splitting_meV": 0, "valence_spin_splitting_coefficient_α_eV_Å": 0, "conduction_spin_splitting_meV": 0, "conduction_spin_splitting_coefficient_α_eV_Å": 0}, "ground_state": {"method": "r²SCAN+rVV10", "program": "dft", "energy_above_hull_meV_per_atom": 29, "magnetic_order": "none"}, "notes_on_the_results": {"notes": ["Without the coupling, the valence edge at Γ has three levels within 23 meV. With it, the second pair of levels there lies 18 meV lower than the first, and the third 779 meV lower. The closest fit to one threefold level has a split-off energy of 770 meV. That doesn't count as a value, since without the coupling another level lies 727 meV lower, and the coupling here may be strong enough to mingle the two.", "Without the coupling, the conduction edge isn't a threefold level that lies clear of the other bands, so it gets no split-off energy."]}, "run_times": {"this_property": ["r²SCAN single point, 2 runs (8 atoms): 12 s (32 k-points) and 14 s (120 k-points) on 4 vCPUs (AMD EPYC).", "r²SCAN single point with band energies, 2 runs (8 atoms, 32 k-points): 14 s (bands at 20 k-points) and 25 s (bands at 88 k-points) on 4 vCPUs (AMD EPYC).", "r²SCAN+SOC single point with band energies (8 atoms, 32 k-points, with a search for the band edges over many further k-points): 17 s on 16 vCPUs (AMD EPYC).", "Together these used 8.9 vCPU-minutes."]}}